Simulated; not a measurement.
{"formula": "Rb2Bi2(SeO3)3F2", "space_group": "Cm", "property": "point defect", "of": {"defect": "Pb on Bi's site", "site": ["Bi", "2a", 0.7115, 0, 0.1821]}, "method": {"name": "DD-RSH-CAM supercell at one k-point, with the atoms held where r²SCAN left them after a search in PBEsol, and corrected for its size", "program": "VASP 6.6.1, with our DFT code for the band gap and the permittivities, and pydefect 0.10.1 for the correction", "known_error": "Four deep acceptors' levels were 0.4 to 1.2 eV deeper than measured."}, "notes": ["VASP then ran DD-RSH-CAM on four of the defect's structures and on the perfect cell, with the atoms held. Those are the states that were stable in r²SCAN or might become so, and the hybrid hasn't tested any other charge. The valence-band top is the perfect cell's highest level, moved by r²SCAN's step from its k-point to the true top, and the gap of 5.9 eV is DD-RSH-CAM's by our DFT code. These values leave out spin–orbit coupling, which narrows the ground state's gap by 0.69 eV. DD-RSH-CAM's share of exact exchange falls from 100% at short range to 28% at long range, which is the inverse of the crystal's electronic permittivity, and is half way between at 0.4 Å.", "Spin–orbit coupling is left out, and could move a level in the 6p shell of Pb by half an eV or more, though hardly one in its 6s shell.", "Only the nearest neighbours are listed, so longer bonds may be left out.", "In our tests on nine oxides of Zn, Cd or main-group metals, DD-RSH-CAM's gap was always wider than the measured one, by 0.7 eV on average. So this gap may be too wide, and levels may lie nearer one edge or both than is given.", "The remaining notes are on the crystal's structure and ground state.", "With spin–orbit coupling a gap in r²SCAN is usually too narrow, so it needn't be nearer the real one than the gap without."], "caution": "Some of these results are doubtful; see the notes after them.", "values": {"host_band_gap_eV": 5.94, "stable_charges": [1, -1], "transition_levels": [{"charges": "+1/-1", "above_valence_band_eV": 1.92, "below_conduction_band_eV": 4.02}]}, "structure": {"cell": {"a": 13.189, "b": 5.971, "c": 7.719, "beta": 92.91}, "sites": [["Rb", "2a", 0, 0, 0], ["Rb", "2a", 0.4246, 0, 0.3419], ["Bi", "2a", 0.1151, 0, 0.5226], ["Bi", "2a", 0.7115, 0, 0.1821], ["Se", "2a", 0.3088, 0, 0.8973], ["Se", "2a", 0.6117, 0, 0.7498], ["Se", "2a", 0.8432, 0, 0.5623], ["O", "2a", 0.1878, 0, 0.8135], ["O", "2a", 0.5843, 0, 0.9635], ["O", "2a", 0.9415, 0, 0.4246], ["O", "4b", 0.0378, 0.2849, 0.6683], ["O", "4b", 0.2723, 0.2842, 0.4775], ["O", "4b", 0.3092, 0.2237, 0.0357], ["F", "4b", 0.0973, 0.2522, 0.2669]], "relaxed_in": "r²SCAN", "starting_structure": "a measured one from the Crystallography Open Database"}, "ground_state": {"method": "r²SCAN", "program": "our DFT code", "energy_above_hull_meV_per_atom": 0, "magnetic_order": "none"}, "notes_on_the_results": {"notes": ["Charges from +1 to −1 were calculated, in a supercell of 54 atoms whose images lie 9.8 Å apart. There, at one mean-value k-point, away from Γ, VASP relaxed ten defect structures with PBEsol, and then, with r²SCAN, the best at each charge that the defect held. A relaxation stops, often at its first step in the second functional, once it is predicted to gain under 4 meV more in the first or 8 meV in the second, and that gain is counted. One that runs out of steps may have up to 50 meV left. The size correction (after Kumagai and Oba) uses a static permittivity of 11 to 39 by axis. Of two sites it is on the one that is lowest at a charge of −1, by 0.13 eV in PBEsol. Its other charges were started only there, and on another site its levels may differ.", "As the Fermi level rises through the gap, the defect's charge goes from +1 to −1. (+1/−1) lies 1.92 eV above the valence-band top and 4.02 eV below the conduction-band bottom. It takes more than one electron at once (negative U), and there the charge 0 lies 0.38 eV higher.", "Counting from the valence-band top, the study from r²SCAN's energies, in HSE06's gap of 4.5 eV, has (+1/0) at 0.89 eV; (0/−1) at 1.09 eV. That puts (+1/0) 3.63 eV and (0/−1) 3.44 eV below HSE06's conduction-band bottom. That study's energy at a charge of 0 isn't plain r²SCAN's, whose self-interaction tends to spread a carrier. The trapped hole's energy is taken from its orbital, as calculated in the same structure without that carrier.", "At a charge of −1, it has 2 F at 2.38 Å and 5 O at 2.50 to 2.85 Å, where Bi had 2 F at 2.23 Å and 5 O at 2.32 to 2.71 Å. At a charge of +1, it has 2 F at 2.18 Å and 4 O at 2.20 Å, where Bi had 2 F at 2.23 Å and 5 O at 2.32 to 2.71 Å (of which 1 O is now 3.64 Å away), and lies 0.3 Å off the site.", "At a charge of +1, DD-RSH-CAM leaves a force of 1.1 eV/Å, net of any in the perfect cell, on an atom, so that state might gain up to some tenths of an eV by relaxing. With self-interaction taken out, the study in r²SCAN traps a hole 1.09 eV from the valence-band top, at a charge of 0. Methods can differ by half an eV or more on such a carrier, even on one structure.", "The remaining notes are on the crystal's structure and ground state.", "Without spin–orbit coupling, a wide gap in r²SCAN of an oxide of Bi is typically within about 10% of the measured edge of absorption."]}, "run_times": {"this_property": ["Our DFT code, r²SCAN DFPT permittivity and Born charges with their ground state (18 atoms, 36 k-points, further k-points of its own for the field's response): 30 s on 16 vCPUs (AMD EPYC).", "Our DFT code, RPA@r²SCAN dielectric matrix at one q-point with its ground state (18 atoms, 3 k-points, 1,266 empty bands, 150 eV screening cutoff): 52 s on 16 vCPUs (Intel Xeon).", "Our DFT code, DD-RSH-CAM single point (18 atoms, 30 k-points): 76 s on 16 vCPUs (AMD EPYC).", "Our DFT code, DD-RSH-CAM's screened stand-in single point with band energies (18 atoms, 30 k-points, bands at 3 k-points): 1.7 min on 16 vCPUs (AMD EPYC).", "Our DFT code, r²SCAN single point (18 atoms, 36 k-points): 13 s on 4 vCPUs (AMD EPYC).", "Our DFT code, HSE06 single point with band energies (18 atoms, 30 k-points, bands at 3 k-points): 82 s on 16 vCPUs (AMD EPYC).", "Our DFT code, r²SCAN single point with band energies (18 atoms, 75 k-points, bands at 4 k-points): 53 s on 4 vCPUs (Intel Xeon).", "Our DFT code, r²SCAN DFPT Γ-point phonons, permittivity and Born charges with their ground state (18 atoms, 36 k-points, further k-points of its own for the field's response): 70 s on 16 vCPUs (AMD EPYC).", "pydefect, finite-size charge corrections, 18 runs: 2 to 4 s each on 4 vCPUs, summing to 49 s.", "Its runs, timed or not, include those on the perfect crystal, and the semilocal search for the defect's structures."]}}